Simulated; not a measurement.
{"formula": "Ca3Fe2Si3O12", "space_group": "Ia-3d", "property": "the elastic constants, and the bulk, shear and Young's moduli", "method": {"name": "small strains, starting from the crystal as relaxed in BLYP", "program": "our DFT code", "run_in": "BLYP", "as_run": ["Our DFT code strained the relaxed crystal, in BLYP."], "in_general": "The cell is strained slightly along each independent direction, its atoms are relaxed, and the elastic constants are read from the stresses, in the ground state's own method and magnetic order. The moduli are Hill's means for a dense polycrystal at 0 K. They say how a perfect crystal gives at first, and nothing of when it yields or breaks. Our DFT code, VASP or ABINIT gives the forces and stresses, and our own scripts fit the constants to them. Outside our DFT code they also relax the atoms, and they correct VASP's stress for its cutoff."}, "notes": ["Our DFT code strained the relaxed crystal, in BLYP."], "values": {"bulk_modulus_in_GPa": 128, "shear_modulus_in_GPa": 72, "Young's_modulus_in_GPa": 182}, "structure": {"cell": {"a": 12.292}, "sites": [["Ca", "24c", 0.125, 0, 0.25], ["Fe", "16a", 0, 0, 0], ["Si", "24d", 0.375, 0, 0.25], ["O", "96h", 0.0396, 0.0483, 0.6565]], "relaxed_in": "BLYP", "starting_structure": "a measured one from the Crystallography Open Database"}, "notes_on_the_results": {"notes": ["Elastic constants in GPa (atoms relaxed under strains of about 1%): C₁₁ = 229, C₁₂ = 77.8, C₄₄ = 69.7.", "A polycrystal, by Hill's mean: bulk modulus 128 GPa, shear modulus 72.0 GPa, Young's modulus 182 GPa, Poisson's ratio 0.26."]}, "run_times": {"this_calculation": ["Our DFT code, BLYP relaxation in a fixed cell for the elastic constants, 3 runs (160 atoms, 32 k-points, spin-polarised): from 8.8 min (5 steps) to 16 min (6 steps) on 16 vCPUs, summing to 36 min."]}}